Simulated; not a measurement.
{"formula": "Mn3O4", "space_group": "I4_1/amd", "property": "a magnetic insulator's quasiparticle gap, and each spin's band edges", "method": {"name": "spin-polarised G₀W₀, starting from the crystal as relaxed in r²SCAN+U (U = 1.7 eV on Mn)", "program": "VASP 6.6.1; our DFT code", "settings": {"start": "r²SCAN"}, "as_run": ["G₀W₀ from r²SCAN, by VASP, on its structure and magnetic order from r²SCAN+U, with the screening's full dependence on frequency and without spin–orbit coupling or phonons. The d orbitals of Mn are filled as in the ground state, but neither r²SCAN nor G₀W₀ has a U.", "The shifts are those of like states in PBEsol+U, at the edges' k-points and others near them in energy. They are found in a fixed potential, so any reordering of the d orbitals is left out."], "by_quantity": ["band gap, least direct gap: G₀W₀ from r²SCAN", "band gap: G₀W₀ from r²SCAN with spin–orbit coupling"], "spin_orbit_shift_from": {"band gap": "PBEsol+U"}, "in_general": "One step of many-body perturbation theory corrects each spin's band edges, in the ground state's magnetic order. Multiplets and phonons are left out, as is spin–orbit coupling unless named. Against 15 magnets' measured, mostly optical gaps, G₀W₀ from r²SCAN missed by 0.35 eV on average. From HSE06 it was near for Mn²⁺, and otherwise 0.8–1.8 eV too wide. In one more, nearly gapless in r²SCAN, both were far too narrow. VASP calculates every self-energy. Our own scripts extrapolate its results in mesh and basis, carry the basis's effect from state to state by a fit, interpolate between k-points, and add spin–orbit shifts from r²SCAN+U, or else PBEsol+U.", "caveats": ["In tests on several magnets, a second GW code with other pseudopotentials gave gaps up to 0.6 eV wider or narrower, which the stated numerical error doesn't cover."]}, "notes": ["G₀W₀ from r²SCAN, by VASP, on its structure and magnetic order from r²SCAN+U, with the screening's full dependence on frequency and without spin–orbit coupling or phonons. The d orbitals of Mn are filled as in the ground state, but neither r²SCAN nor G₀W₀ has a U."], "values": {"band_gap_by_G₀W₀_from_r²SCAN_in_eV": 2.24, "least_direct_gap_within_one_spin_by_G₀W₀_from_r²SCAN_in_eV": 2.26, "splitting_of_the_conduction_edge_between_the_spins_by_G₀W₀_from_r²SCAN_in_eV": 0, "splitting_of_the_valence_edge_between_the_spins_by_G₀W₀_from_r²SCAN_in_eV": 0, "edges_in_opposite_spins_by_G₀W₀_from_r²SCAN": false, "band_gap_of_the_r²SCAN_run_from_which_G₀W₀_starts_in_eV": 1.1, "margin_from_the_conduction_edge_up_to_the_lowest_empty_d_level_by_G₀W₀_from_r²SCAN_in_eV": 0, "band_gap_by_G₀W₀_from_r²SCAN_with_spin–orbit_coupling_in_eV": 2.23, "splitting_of_the_conduction_edge_between_the_spins_by_G₀W₀_from_r²SCAN_with_spin–orbit_coupling_in_eV": 0, "margin_from_the_conduction_edge_up_to_the_lowest_empty_d_level_by_G₀W₀_from_r²SCAN_with_spin–orbit_coupling_in_eV": 0}, "structure": {"origin_choice": 2, "cell": {"a": 5.78, "c": 9.48}, "sites": [["Mn", "4a", 0, 0.75, 0.125], ["Mn", "8d", 0, 0, 0.5], ["O", "16h", 0, 0.0277, 0.258]], "relaxed_in": "r²SCAN+U (U = 1.7 eV on Mn)", "starting_structure": "a measured one from the Crystallography Open Database"}, "notes_on_the_results": {"notes": ["Band gap by G₀W₀: 2.24 eV, indirect, from a point near k = (0.38, 0.38, 0.53) to the zone-boundary point k = (0.5, 0.5, 0). The least direct gap is 2.26 eV, at a point near k = (0.5, 0.5, 0.36). Other k-points, in another valley or along a flat band, lie so near an edge in energy that whether the gap is direct is too close to tell. Here k is in the reciprocal axes of the conventional cell.", "By their charge within the atoms' spheres, at the nearest k-points that were calculated, the states at the top are 59% Mn d and 29% O p, and those at the bottom 61% Mn d and 20% O p. In these runs r²SCAN's own gap is 1.10 eV, and these two states lie 1.14 eV apart in it. The electrons' permittivity ε∞, in the RPA on r²SCAN's orbitals, is 5.5 on the finest mesh. The quasiparticles' weights Z are 0.71 at the top and 0.69 at the bottom.", "Convergence: meshes of 4 and 8 k-points, with the screening and the empty bands cut off at 100 eV, put the two edge states 2.34 eV apart. Extrapolating the mesh changes that by 0.00 eV, and extrapolating the basis by −0.11 eV. These steps are numerical, and only their sum is G₀W₀'s gap. The basis's effect was found on a coarse mesh, with cutoffs of up to 350 eV, and carried to these states by a fit on their orbitals. The gap's numerical error is about ±0.17 eV, mostly from the basis.", "With spin–orbit coupling and the spins along c, the gap is 2.23 eV. The shifts are those of like states in PBEsol+U, at the edges' k-points and others near them in energy. They are found in a fixed potential, so any reordering of the d orbitals is left out. Self-consistent r²SCAN+U was tried first, but didn't finish, or didn't reach this state or find its like levels."], "on_the_method": {"caveats": ["The gap's numerical error is about ±0.17 eV, mostly from the basis."], "uncertainty_of_the_calculation": {"band gap": "0.17 eV"}}}, "run_times": {"this_calculation": ["Our DFT code, r²SCAN+U single point with band energies (14 atoms, 245 k-points, bands at 1 k-point, spin-polarised): 30 s on 16 vCPUs (AMD EPYC)."]}}